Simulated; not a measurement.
{"formula": "Sr2YCu2NbO8", "space_group": "P4/mmm", "property": "band gap", "method": {"name": "HSE06, without phonons or spin–orbit coupling", "program": "dft", "known_error": "In our tests on nine magnetic oxides of copper, HSE06's gap was always wider than the measured one, by 1.4 eV on average."}, "notes": ["Whether the gap is direct is judged in the zone of the magnetic cell, which is twice as large as the crystal's primitive cell and folds its bands.", "The remaining notes are on the crystal's structure and ground state.", "r²SCAN can choose the wrong magnetic order, or give one to a crystal that really has none."], "structure": {"cell": {"a": 3.891, "c": 11.519}, "sites": [["Sr", "2g", 0, 0, 0.299], ["Y", "1a", 0, 0, 0], ["Cu", "2h", 0.5, 0.5, 0.1369], ["Nb", "1d", 0.5, 0.5, 0.5], ["O", "2e", 0, 0.5, 0.5], ["O", "2h", 0.5, 0.5, 0.3296], ["O", "4i", 0, 0.5, 0.1248]], "relaxed_in": "r²SCAN", "starting_structure": "a calculated one from the Open Quantum Materials Database"}, "values": {"band_gap_eV": 2.23, "gap_type": "indirect", "least_direct_gap_eV": 2.79, "sizes_of_the_largest_moments_within_atomic_spheres_μB": {"Cu": 0.69}}, "ground_state": {"method": "r²SCAN", "program": "dft", "energy_above_hull_meV_per_atom": 43, "band_gap_eV": 0.63, "magnetic_order": "antiferromagnetic"}, "run_times": {"this_property": ["HSE06 single point with band energies (28 atoms, 18 k-points, bands at 4 k-points, spin-polarised): 3.7 min on 16 vCPUs (AMD EPYC)."]}}